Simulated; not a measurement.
{"formula": "YWC2", "space_group": "Pnma", "property": "relaxed structure and formation energy", "method": {"name": "r²SCAN", "program": "our DFT code", "known_error": "On alloys and other crystals with few anions or none in our tests, it missed measured formation enthalpies by 0.05 eV per atom and volumes by 1.5% on average. Its competing phases and elements may have used any of our builds. Put on one zero, their energies agreed within 0.13 meV per atom in nine of ten, but about one magnetic run in fifty ended in another state."}, "notes": ["A learned potential took the relaxation's first steps, and DFT finished it. No distortion of lower symmetry was looked for, except any that an order of spins or orbitals brings, so the crystal may be unstable against one.", "The values with spin–orbit coupling rest on a further run, with no atom moved. All the others leave it out. In our tests on six compounds, our DFT code and VASP differed by 0.01 eV per atom on average in the coupling's effect on the formation energy.", "The hull is built from a list of measured and predicted phases of these elements, in the same method. Most of those were relaxed by a learned potential and then loosely by DFT, which in a few left the potential's cell as it was.", "In our tests the cohesive energies of 22 transition metals missed by 0.4 eV per atom on average, and a compound carries its elements' errors in proportion.", "The states at the Fermi level are averaged over about 0.1 eV.", "A label such as C1 counts that element's sites, in the structure's order.", "The formation energy is relative to hcp Y (ferromagnetic in r²SCAN, unlike the real metal; the moments lower that metal by about 40 meV per Y atom), bcc W and graphite.", "Our list of phases has no other structure of this formula, so none was compared."], "structure": {"cell": {"a": 5.721, "b": 3.379, "c": 10.775}, "sites": [["Y", "4c", 0.0868, 0.25, 0.1372], ["W", "4c", 0.4026, 0.25, 0.8888], ["C", "4c", 0.1587, 0.25, 0.7529], ["C", "4c", 0.2206, 0.25, 0.4824]], "relaxed_in": "r²SCAN", "before_relaxation": {"source": "a calculated one from the Materials Project", "space_group": "Pnma", "cell": {"a": 5.722, "b": 3.382, "c": 10.78}, "sites": [["Y", "4c", 0.0861, 0.25, 0.1375], ["W", "4c", 0.4032, 0.25, 0.8889], ["C", "4c", 0.1592, 0.25, 0.7529], ["C", "4c", 0.221, 0.25, 0.4825]]}}, "values": {"formation_energy_eV_per_atom": -0.384, "energy_above_hull_meV_per_atom": 6, "cohesive_energy_eV_per_atom": 7.21, "band_gap_eV": 0.0, "states_at_fermi_level_per_eV_per_atom": 0.28, "unenhanced_sommerfeld_coefficient_mJ_per_K2_per_mol_of_atoms": 0.66, "density_g_per_cm3": 9.46, "volume_Å3_per_atom": 13.02, "magnetic_order": "none", "formation_energy_with_spin_orbit_eV_per_atom": -0.37, "band_gap_with_spin_orbit_eV": 0.0, "states_at_fermi_level_with_spin_orbit_per_eV_per_atom": 0.29, "dimensions_of_bonding": 3, "is_polar": false, "nearest_neighbours_Å": {"W–C": 2.02, "Y–C": 2.46}, "neighbours": {"Y": "7 C at 2.46 to 2.62 Å, 7 W at 3.19 to 3.39 Å and 4 Y (2 at 3.38 and 2 at 3.55 Å)", "W": "5 C at 2.02 to 2.29 Å, 4 W (2 at 3.14 and 2 at 3.38 Å) and 7 Y at 3.19 to 3.39 Å [WC₅ trigonal bipyramid]", "C1": "2 W at 2.02 and 2.12 Å (180° apart) and 4 Y (2 at 2.50 and 2 at 2.55 Å)", "C2": "3 W (2 at 2.09 and 1 at 2.29 Å) and 3 Y (1 at 2.46 and 2 at 2.62 Å)"}, "lowest_mixture_of_other_formulas": [{"formula": "Y5W2C7", "space_group": "Cmmm", "share_of_atoms": 0.7, "formation_energy_eV_per_atom": -0.481, "structure_is_by_analogy": true}, {"formula": "WC", "space_group": "P-6m2", "share_of_atoms": 0.3, "formation_energy_eV_per_atom": -0.177, "structure_is_from": "the Materials Project"}], "energy_above_that_mixture_meV_per_atom": 6}, "notes_on_the_results": {"notes": ["Through its 7 C, Y shares faces with 2 Y, edges with 4 Y and 7 W, and corners with 4 Y and 3 W. Through its 5 C, W shares edges with 7 Y and 2 W, and corners with 3 Y and 4 W (W–C–W 108 to 180°).", "The relaxed crystal is itself among the listed phases, one from the Materials Project, and the Materials Project or the COD lists a sample in its space group.", "No lower state came from starting with parallel or opposed spins.", "Its electrons could fill whole bands, but these overlap the next by at least 0.73 eV."]}, "run_times": {"relaxation_and_ground_state": ["Our DFT code, r²SCAN single point, 12 runs: from 8 s (16 atoms, 144 k-points, light settings) to 2.2 min (32 atoms, 72 k-points, spin-polarised, light settings) on 4 vCPUs, summing to 7.0 min.", "Our DFT code, r²SCAN relaxation, 2 runs (16 atoms): 19 s (210 k-points, 6 steps) and 28 s (448 k-points, 4 steps) on 4 vCPUs (AMD EPYC 9R45).", "Our DFT code, r²SCAN single point with band energies (16 atoms, 216 k-points, bands at 222 k-points): 33 s on 4 vCPUs (Intel Xeon 6975P-C).", "Our DFT code, r²SCAN single point with density of states (16 atoms, 135 k-points, 1,080-point k-mesh for the density of states): 23 s on 4 vCPUs (Intel Xeon Gold 6455B).", "Our DFT code, r²SCAN+SOC single point with density of states (16 atoms, 135 k-points, 1,080-point k-mesh for the density of states): 4 s on one H100 GPU.", "Together these used 35 vCPU-minutes and 4 s of an H100."]}}